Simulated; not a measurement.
{"formula": "CsAgBiF6", "space_group": "P1", "property": "band gap", "method": {"name": "HSE06, without phonons or spin–orbit coupling, but for the values that name the coupling", "program": "dft", "known_error": "We have no test on such magnets, and in our tests on 44 magnetic insulators of 3d metals HSE06 missed the measured gap by 0.7 eV on average."}, "notes": ["Whether the gap is direct is judged in the zone of the magnetic cell, which is twice as large as the crystal's primitive cell and folds its bands.", "That is with the moments along c, and is only an estimate, since a magnet's band edges may be other states in the two methods.", "The remaining notes are on the crystal's structure and ground state.", "r²SCAN can choose the wrong magnetic order, or give one to a crystal that really has none."], "caution": "The crystal's structure or ground state is in some doubt; see the notes after the results.", "structure": {"cell": {"a": 4.538, "b": 6.076, "c": 6.71, "alpha": 115.2, "beta": 92.13, "gamma": 89.22}, "sites": [["Cs", "1a", 0, 0, 0], ["Ag", "1a", 0.6434, 0.3224, 0.6707], ["Bi", "1a", 0.5581, 0.6709, 0.3315], ["F", "1a", 0.4846, 0.3006, 0.2632], ["F", "1a", 0.4777, 0.5996, 0.9618], ["F", "1a", 0.459, 0.0426, 0.7178], ["F", "1a", 0.8105, 0.6002, 0.5931], ["F", "1a", 0.8639, 0.0253, 0.4363], ["F", "1a", 0.9669, 0.5548, 0.1859]], "relaxed_in": "r²SCAN", "starting_structure": "a calculated one from the Alexandria database"}, "values": {"band_gap_eV": 2.84, "gap_type": "indirect", "least_direct_gap_eV": 2.9, "band_gap_with_spin_orbit_eV": 2.8, "sizes_of_the_largest_moments_within_atomic_spheres_μB": {"Ag": 0.59, "F": 0.14}}, "ground_state": {"method": "r²SCAN", "program": "dft", "energy_above_hull_meV_per_atom": 81, "band_gap_eV": 1.26, "band_gap_with_spin_orbit_eV": 1.22, "magnetic_order": "antiferromagnetic"}, "notes_on_the_results": {"notes": ["The gap with spin–orbit coupling is HSE06's, less the 0.04 eV that the coupling takes from the gap in r²SCAN on this structure.", "The remaining notes are on the crystal's structure and ground state.", "The crystal's relaxation moved far from the starting structure."]}, "run_times": {"this_property": ["HSE06 single point with band energies (18 atoms, 24 k-points, bands at 4 k-points, spin-polarised): 34 s on 16 vCPUs (AMD EPYC)."]}}